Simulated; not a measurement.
{"formula": "Na2AuSb", "space_group": "Cmcm", "property": "large polarons", "method": {"name": "r²SCAN+rVV10, by Fröhlich's model and Feynman's solution of it, from the band masses, the Born charges and the vibrations at Γ, with the response to a field in r²SCAN", "program": "dft", "known_error": "In our tests on six simple semiconductors and halides, the electrons' coupling lay within 20% of the value that follows from measurements in five (listed by Devreese, arXiv:cond-mat/0004497) and was half of it in CuCl (whose measured phonon we took from memory), and holes, edges of d or f bands and compounds of Pb, Bi or Po weren't tested."}, "notes": ["Spin–orbit coupling is left out. Where an edge is made of the levels of Au or Sb, other than s levels, it can change that carrier's mass severalfold, and the other values change with the mass.", "Masses are in electron masses, at the polar phonons' energy from each band edge, and α is the Fröhlich coupling. The model leaves out short-range forces, which can trap a carrier whatever its α.", "Here k is in the reciprocal vectors of the cell that is given.", "The remaining notes are on the crystal's structure and ground state.", "Without spin–orbit coupling, a narrow gap in r²SCAN+rVV10 of a compound of Sb, Te, Hg or Tl can be too wide as well as too narrow.", "With spin–orbit coupling a gap in r²SCAN+rVV10 is usually too narrow, so it needn't be nearer the real one than the gap without."], "caution": "Some of these results are doubtful; see the notes after them.", "values": {"electron_frohlich_coupling": 0.458, "electron_polaron_binding_meV": 8.0, "electron_polaron_mass_m_e": 0.26, "hole_frohlich_coupling": null, "hole_polaron_binding_meV": null, "hole_polaron_mass_m_e": null, "mean_longitudinal_polar_phonon_meV": 17}, "structure": {"cell": {"a": 9.181, "b": 7.519, "c": 5.82}, "sites": [["Na", "8g", 0.1784, 0.3365, 0.25], ["Au", "4a", 0, 0, 0], ["Sb", "4c", 0, 0.7019, 0.25]], "relaxed_in": "r²SCAN+rVV10", "starting_structure": "a measured one from the Crystallography Open Database"}, "ground_state": {"method": "r²SCAN+rVV10", "program": "dft", "energy_above_hull_meV_per_atom": 0, "magnetic_order": "none"}, "notes_on_the_results": {"notes": ["ε∞ is 13.90 and ε₀ is 20.8, and 1/ε∞ − 1/ε₀, as a mean over directions, is 0.0263. The longitudinal polar modes that screen most lie between 13 and 26 meV.", "Electrons, at Γ: the conductivity mass is 0.24, and α uses ⟨√m⟩² = 0.32. Summed over the polar modes, α is 0.46, and with a mean phonon of 17 meV the length √(ħ/2mω) is 26.3 Å. The polaron is bound by 8.0 meV, and its mass is 0.26. With the band's anisotropy, the coupling is taken to add to the polaron's mass as α = 0.54 would in a round band. By direction and band, the masses run from about 0.11 to 0.97 or more, so one mass stands for them only roughly. Another valley at the zone-boundary point k = (1, 0, 0), 0.07 eV further from the gap, is left out.", "Holes, at the zone-boundary point k = (1, 0, 0): the conductivity mass is 0.36, and α uses ⟨√m⟩² = 0.39. Summed over the polar modes, α is 0.46, and with a mean phonon of 17 meV the length √(ħ/2mω) is 24.0 Å. The polaron is bound by 8.0 meV, and its mass is 0.39. With the band's anisotropy, the coupling is taken to add to the polaron's mass as α = 0.53 would in a round band. By direction and band, the masses run from about 0.23 to 0.91 or more, so one mass stands for them only roughly. None of these numbers for the holes counts as a value, since in r²SCAN+rVV10 another valley at a point near k = (0, 0.53, 0), or a flat stretch of the band, lies within 0.05 eV of their edge, and the model leaves that out.", "With so narrow a calculated gap, ε∞ and a light band's mass can be far off, and the polarons' values with them."]}, "run_times": {"this_property": ["r²SCAN+rVV10 finite-difference Γ-point phonons with their ground state (8 atoms, 192 k-points): 68 s on 16 vCPUs (Intel Xeon).", "r²SCAN DFPT permittivity and Born charges with their ground state (8 atoms, 192 k-points, 1,200-point k-mesh for the density and further k-points of its own for the field's response): 89 s on 16 vCPUs (AMD EPYC).", "r²SCAN+rVV10 single point with band energies, 6 runs (8 atoms, 120 k-points): from 11 s (bands at 11 k-points) to 43 s (bands at 50 k-points) on 4 vCPUs, summing to 2.1 min.", "r²SCAN+rVV10 single point with band energies (8 atoms, 120 k-points, bands at 4 k-points): 2 s on one H100 GPU.", "Together these used 50 vCPU-minutes and 2 s of an H100."]}}